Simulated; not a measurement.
{"formula": "Rb3Cu2MgCl9", "space_group": "P-3m1", "property": "effective masses", "method": {"name": "r²SCAN without spin–orbit coupling or phonons, as the bare bands' conductivity masses, averaged over each edge's carriers at 300 K", "program": "The DFT code and BoltzTraP2 26.3.1", "known_error": "We have no test on magnets, whose masses depend strongly on the functional."}, "notes": ["A carrier's mass is the harmonic mean over directions.", "The distance to the next band is the least at one k-point, among the states within 0.1 eV of the edge.", "The masses are averaged over magnetic domains.", "The moments are held in their order, which a real crystal may have lost at 300 K. Another order, even of nearly the same energy, can halve or double a heavy mass.", "The remaining notes are on the crystal's structure and ground state.", "r²SCAN can choose the wrong magnetic order, or give one to a crystal that really has none."], "caution": "Some of these results are doubtful; see the notes after them.", "values": {"electron_mass_mₑ": 1.1, "electron_masses_by_direction_mₑ": {"in the ab plane": 0.96, "along c": 1.4}, "electron_density_of_states_mass_mₑ": 1.6, "effective_density_of_conduction_states_at_300_K_per_cm3": 4.9e+19, "distance_to_the_next_conduction_band_of_its_spin_eV": 0.0, "hole_mass_mₑ": 1.6, "hole_masses_by_direction_mₑ": {"in the ab plane": 1.8, "along c": 1.4}, "hole_density_of_states_mass_mₑ": 2.2, "effective_density_of_valence_states_at_300_K_per_cm3": 8.4e+19, "distance_to_the_next_valence_band_of_its_spin_eV": 0.13}, "structure": {"cell": {"a": 6.949, "c": 8.519}, "sites": [["Rb", "1a", 0, 0, 0], ["Rb", "2d", "1/3", "2/3", 0.3355], ["Cu", "2d", "1/3", "2/3", 0.8399], ["Mg", "1b", 0, 0, 0.5], ["Cl", "3e", 0.5, 0, 0], ["Cl", "6i", 0.1688, 0.8312, 0.6714]], "relaxed_in": "r²SCAN", "starting_structure": "a calculated one from the Alexandria database"}, "ground_state": {"method": "r²SCAN", "program": "dft", "energy_above_hull_meV_per_atom": 42, "magnetic_order": "antiferromagnetic", "kind_of_order_is_decided_in_this_method": false}, "notes_on_the_results": {"notes": ["The gap of these bands, 0.21 eV, is well under HSE06's, 1.10, but HSE06 can overstate the gaps of such compounds, so either may be the nearer.", "The magnetic cell is twice as large as the crystal's primitive cell. That folds the bands, so the next band can be the same one, brought from another wavevector.", "The remaining notes are on the crystal's structure and ground state.", "The magnetic order is undecided, since the states that were compared may fill their orbitals differently.", "In its magnetic order, a distortion strains the crystal by up to 1.2% and shifts atoms by up to 0.06 Å, which is averaged out in the structure that is given.", "Without a U, the gap in r²SCAN of a compound with moments on an open d shell can be several times too narrow."]}, "run_times": {"this_property": ["r²SCAN single point with band energies, 9 runs (30 atoms, 144 k-points, spin-polarised): from 52 s (bands at 72 k-points) to 4.3 min (bands at 160 k-points) on 16 vCPUs, summing to 24 min.", "BoltzTraP2, band interpolation and Boltzmann transport (30 atoms, 10 bands, 507 irreducible k-points): 11 s on 4 vCPUs (Intel Xeon).", "Together these used 6.3 vCPU-hours."]}}